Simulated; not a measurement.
{"formula": "FeRu2Ir9", "space_group": "P4/mmm", "property": "magnetic moments under pressure", "method": {"name": "r²SCAN, from cells of slightly less and more volume with the shape and atoms relaxed, at 0 K", "program": "dft", "known_error": "In our tests of r²SCAN on three strongly magnetic metals, the net moment's fall with pressure was within 12% of the measured one in two of them, but three times too small in YFe₂, and in 29 crystals whose d ln m/d ln V was 1 or more, another meta-GGA found no magnetic order in half, and typically differed by a factor of two in the rest."}, "notes": ["The values leave out spin–orbit coupling.", "The remaining notes are on the crystal's structure and ground state.", "r²SCAN puts the magnetic metals Cr, Fe and Co too low in energy beside many of their compounds, so one that has been made can seem unstable, most of all where that element is among its competing phases.", "r²SCAN can give a metal moments that are too large, or that the real one lacks, and can choose the wrong order."], "values": {"log_moment_slope_with_log_volume": 0.83, "hydrostatic_bulk_modulus_GPa": 344}, "structure": {"cell": {"a": 3.818, "c": 11.484}, "sites": [["Fe", "1a", 0, 0, 0], ["Ru", "2g", 0, 0, 0.3305], ["Ir", "1c", 0.5, 0.5, 0], ["Ir", "2e", 0, 0.5, 0.5], ["Ir", "2h", 0.5, 0.5, 0.3341], ["Ir", "4i", 0, 0.5, 0.1673]], "relaxed_in": "r²SCAN", "starting_structure": "a calculated one from the Alexandria database"}, "ground_state": {"method": "r²SCAN", "program": "dft", "energy_above_hull_meV_per_atom": 1, "magnetic_order": "antiferromagnetic"}, "notes_on_the_results": {"notes": ["With 2% less and more volume (steps of 0.02 in ln V), and the shape and atoms relaxed, in the same magnetic order, the pressure changes by +7.23 and −6.54 GPa, which is a bulk modulus of 344 GPa. Each 1% of volume changes a by 0.32% and c by 0.35%.", "The integral of the spin density's size, which is 0.34 μB per atom, changes by −1.72% when squeezed and by +1.60% when stretched, so d ln m/d ln V is 0.83."]}, "run_times": {"this_property": ["r²SCAN relaxation in a fixed cell, 6 runs (24 atoms, 270 k-points, spin-polarised): from 61 s (1 step) to 2.9 min (4 steps) on 16 vCPUs (Intel Xeon), summing to 13 min."]}}